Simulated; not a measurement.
{"formula": "RbKZn2P2", "space_group": "P-3m1", "property": "relaxed structure and formation energy", "method": {"name": "r²SCAN+rVV10", "program": "dft"}, "notes": ["A learned potential took the relaxation's first steps, and DFT finished it. No distortion of lower symmetry was looked for, except any that an order of spins or orbitals brings, so the crystal may be unstable against one.", "The hull is built from a list of measured and predicted phases of these elements, in the same method. Most of those were relaxed by a learned potential and then loosely by DFT, which in a few left the potential's cell as it was.", "The formation energy is relative to bcc Rb, bcc K, hcp Zn and black P (measured enthalpies usually start from red P or else from white P, which lies higher).", "Our list of phases has no other structure of this formula, so none was compared.", "The gap in r²SCAN+rVV10 is typically 20 to 30% too narrow, by our tests."], "structure": {"cell": {"a": 4.059, "c": 10.381}, "sites": [["Rb", "1a", 0, 0, 0], ["K", "1b", 0, 0, 0.5], ["Zn", "2d", "1/3", "2/3", 0.2593], ["P", "2d", "1/3", "2/3", 0.7413]], "relaxed_in": "r²SCAN+rVV10", "before_relaxation": {"source": "a calculated one from the Open Quantum Materials Database", "space_group": "P-3m1", "cell": {"a": 4.105, "c": 10.489}, "sites": [["Rb", "1a", 0, 0, 0], ["K", "1b", 0, 0, 0.5], ["Zn", "2d", "1/3", "2/3", 0.2589], ["P", "2d", "1/3", "2/3", 0.7413]]}}, "values": {"formation_energy_eV_per_atom": -0.566, "energy_above_hull_meV_per_atom": 0, "cohesive_energy_eV_per_atom": 2.6, "band_gap_eV": 1.2, "gap_is_direct": false, "least_direct_gap_eV": 1.22, "density_g_per_cm3": 3.56, "volume_Å3_per_atom": 24.68, "magnetic_order": "none", "dimensions_of_bonding": 3, "is_polar": false, "nearest_neighbours_Å": {"Zn–P": 2.34, "K–Zn": 3.43, "Rb–P": 3.56}, "neighbours": {"Rb": "6 P at 3.56 Å and 6 Zn at 3.57 Å", "K": "6 Zn at 3.43 Å, 6 P at 3.43 Å and 6 K at 4.06 Å", "Zn": "3 P at 2.34 Å and 3 K at 3.43 Å [ZnP₃ trigonal plane]", "P": "3 Zn at 2.34 Å, 3 K at 3.43 Å and 3 Rb at 3.56 Å [PZn₃K₃Rb₃ tricapped trigonal prism]"}, "lowest_mixture_of_other_formulas": [{"formula": "KZnP", "space_group": "P6_3/mmc", "share_of_atoms": 0.5, "formation_energy_eV_per_atom": -0.582, "structure_is_from": "the Materials Project"}, {"formula": "RbZnP", "space_group": "P6_3/mmc", "share_of_atoms": 0.5, "formation_energy_eV_per_atom": -0.55, "structure_is_by_analogy": true}], "energy_above_that_mixture_meV_per_atom": 0}, "notes_on_the_results": {"notes": ["Through its 3 P, Zn shares corners with 6 Zn (Zn–P–Zn 120°). That count leaves out Rb and K.", "The relaxed crystal is itself among the listed phases, one from OQMD.", "No moments survive from a start with parallel spins.", "The band gap is indirect, from Γ to M. The least direct gap lies at Γ."], "on_the_method": {"known_error": "On compounds with a large volume per atom in our tests, it missed measured formation enthalpies by 0.06 eV per atom and volumes by 1.7% on average. Its competing phases and elements may have used any of our builds. Put on one zero, their energies agreed within 0.13 meV per atom in nine of ten, but about one magnetic run in fifty ended in another state."}}, "run_times": {"relaxation_and_ground_state": ["The learned potential PET-MAD, first guess at the structure, which DFT may not use (6 atoms): 11 s on 4 vCPUs (AMD EPYC).", "r²SCAN+rVV10 single point, 2 runs (6 atoms): 4 s (243 k-points) and 10 s (72 k-points, spin-polarised) on 4 vCPUs.", "r²SCAN+rVV10 relaxation (6 atoms, 72 k-points, 5 steps): 10 s on 4 vCPUs (Intel Xeon).", "r²SCAN+rVV10 single point with band energies, 2 runs (6 atoms, 72 k-points): 9 s (bands at 57 k-points) and 9 s (bands at 11 k-points) on 4 vCPUs (Intel Xeon).", "Together these used 3.5 vCPU-minutes."]}}